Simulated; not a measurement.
{"formula": "NaCaB5O6(OH)6·5H2O", "space_group": "P-1", "property": "the elastic constants, and the bulk, shear and Young's moduli, in HSE06+D3", "method": {"name": "small strains in HSE06, starting from the crystal as relaxed in HSE06+D3", "program": "dft", "run_in": "HSE06+D3", "as_run": ["The DFT code strained the relaxed crystal in HSE06+D3. Its stresses are corrected for a coarse k-mesh by runs of r²SCAN+rVV10."], "in_general": "The crystal is relaxed in HSE06, with D3 dispersion if its ground state is in HSE06+D3 or has layers, chains or molecules, and strained slightly along each independent direction, in its magnetic order. Each cell's atoms are relaxed on a coarse k-mesh, and r²SCAN's change of stress on a fine one corrects for that, except in magnetic, correlated or nearly gapless insulators. The moduli are Hill's means at 0 K. The DFT code relaxes the crystal and each strained cell's atoms, and gives the stresses. Our own scripts combine them and fit the constants."}, "notes": ["The DFT code strained the relaxed crystal in HSE06+D3. Its stresses are corrected for a coarse k-mesh by runs of r²SCAN+rVV10."], "values": {"bulk_modulus_in_HSE06+D3_in_GPa": 41, "shear_modulus_in_HSE06+D3_in_GPa": 20, "Young's_modulus_in_HSE06+D3_in_GPa": 52}, "structure": {"cell": {"a": 6.579, "b": 8.68, "c": 12.701, "alpha": 105.21, "beta": 90.46, "gamma": 108.69}, "sites": [["Na", "2i", 0.2461, 0.4737, 0.0005], ["Ca", "2i", 0.3018, 0.143, 0.5258], ["H", "2i", 0.0305, 0.786, 0.5534], ["H", "2i", 0.0931, 0.5833, 0.8412], ["H", "2i", 0.0706, 0.0834, 0.709], ["H", "2i", 0.0976, 0.0972, 0.9193], ["H", "2i", 0.126, 0.1467, 0.109], ["H", "2i", 0.1174, 0.3996, 0.3258], ["H", "2i", 0.1351, 0.8227, 0.8175], ["H", "2i", 0.1819, 0.4327, 0.6307], ["H", "2i", 0.3006, 0.0749, 0.7294], ["H", "2i", 0.3363, 0.1869, 0.9719], ["H", "2i", 0.2877, 0.5803, 0.4842], ["H", "2i", 0.3235, 0.8025, 0.0908], ["H", "2i", 0.3298, 0.7978, 0.9645], ["H", "2i", 0.4275, 0.5353, 0.6443], ["H", "2i", 0.3954, 0.3602, 0.8021], ["H", "2i", 0.4928, 0.4458, 0.1805], ["B", "2i", 0.1018, 0.6487, 0.228], ["B", "2i", 0.2191, 0.7636, 0.4273], ["B", "2i", 0.21, 0.1884, 0.2747], ["B", "2i", 0.3306, 0.9478, 0.2989], ["B", "2i", 0.4294, 0.8245, 0.7703], ["O", "2i", 0.003, 0.4839, 0.8623], ["O", "2i", 0.0611, 0.1131, 0.172], ["O", "2i", 0.0736, 0.8396, 0.4947], ["O", "2i", 0.0913, 0.6253, 0.3302], ["O", "2i", 0.1456, 0.3141, 0.3531], ["O", "2i", 0.1883, 0.1874, 0.9807], ["O", "2i", 0.2099, 0.7978, 0.2088], ["O", "2i", 0.2066, 0.0614, 0.3299], ["O", "2i", 0.224, 0.147, 0.7119], ["O", "2i", 0.2441, 0.7638, 0.8179], ["O", "2i", 0.3177, 0.4335, 0.6007], ["O", "2i", 0.3384, 0.7001, 0.4923], ["O", "2i", 0.3786, 0.8974, 0.3937], ["O", "2i", 0.3933, 0.7728, 0.0241], ["O", "2i", 0.4309, 0.2644, 0.2426], ["O", "2i", 0.4668, 0.9699, 0.7421], ["O", "2i", 0.4829, 0.4644, 0.8553]], "relaxed_in": "HSE06+D3", "starting_structure": "a measured one from the Crystallography Open Database"}, "notes_on_the_results": {"notes": ["Elastic constants in GPa (atoms relaxed under strains of about 1%, x along a and y in the plane of a and b): C₁₁ = 84.5, C₁₂ = 19.6, C₁₃ = 21.0, C₂₂ = 89.6, C₂₃ = 26.0, C₃₃ = 70.4, C₄₄ = 19.5, C₅₅ = 15.6, C₆₆ = 14.3, C₁₄ = 1.8, C₁₅ = −0.1, C₁₆ = 4.4, C₂₄ = −6.0, C₂₅ = 1.2, C₂₆ = 6.8, C₃₄ = −0.8, C₃₅ = −0.7, C₃₆ = 3.8, C₄₅ = 4.0, C₄₆ = 0.6, C₅₆ = −0.5.", "A polycrystal, by Hill's mean: bulk modulus 40.9 GPa, shear modulus 20.2 GPa, Young's modulus 52.0 GPa, Poisson's ratio 0.29.", "Held at HSE06+D3's lattice and not its own, and with its atoms relaxed, r²SCAN+rVV10 gives a bulk modulus of 42.3 GPa and a shear modulus of 19.4 GPa."]}, "run_times": {"this_calculation": ["r²SCAN+rVV10 relaxation in a fixed cell for the elastic constants, 13 runs (80 atoms, 30 k-points): from 53 s (8 steps) to 1.9 min (9 steps) on 16 vCPUs, summing to 17 min.", "HSE06+D3 relaxation in a fixed cell for the elastic constants, 12 runs (80 atoms, 4 k-points): from 27 s (4 steps) to 66 s (5 steps) on 16 vCPUs, summing to 7.7 min.", "r²SCAN+rVV10 single point for the elastic constants, 24 runs (80 atoms): from 5 s (4 k-points) to 21 s (30 k-points) on 16 vCPUs, summing to 4.1 min.", "Together these used 7.8 vCPU-hours."]}}